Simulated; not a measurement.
{"step": "TaH(NH2)Cp2* → TaHCp2(NH)* + H*", "abbreviations": {"Cp": "cyclopentadienyl, C5H5"}, "face": "ε-TaN(10-11)", "about": "Part of a network of reactions for the thermal atomic layer deposition of TaN on itself. The slab was cut from the crystal at rev-vdW-DF2's lattice (a = 5.210, c = 2.913 Å), and is 9.2 Å thick, with its lowest 58% of atoms held and N outermost. In rev-vdW-DF2 it had the lowest surface energy of 12 endings with the film's own formula, of 4 low-index faces that aren't polar, each in its smallest cell. In rev-vdW-DF2's tests of this slab with Cl, CO and an adatom, a finer k-mesh than the energies' moved an energy of adsorption by up to 0.02 eV (0.7%), a wider cell (where the site was the same) by 0.006 eV (0.3%), and more held layers by 0.03 eV (1.1%), where the percentages are of those energies' mean size. Vibrations are taken on a rigid slab, so by the reduced mass the stretch of a bond to one of its N, other than H's, can be a quarter or more too low. The film is taken to be this form of the crystal, though it may grow in another, or be amorphous.", "method": "Plane-wave PAW DFT in our DFT code. rev-vdW-DF2 made the structures and vibrations, from starts that learned potentials proposed, and r²SCAN+rVV10, optB88-vdW and RPBE are single points on those structures. optB88-vdW is close kin to rev-vdW-DF2, so their agreement shows little, and RPBE has no dispersion, so it binds large fragments too weakly. A star marks what is adsorbed. Each fragment is alone in its cell on a clean face, where a film that grows is crowded and rough. Energies are electronic, with no zero-point energy unless they say so. The slab is Ta84N84, with its lowest 98 atoms held, in a cell of 1.96 nm² by 27.5 Å, with a dipole correction. Its k-mesh is 2×2 shifted for structures and 2×2 shifted for energies, which are extrapolated from a Gaussian smearing of 0.2 eV. Each energy had a search for lower electronic states. rev-vdW-DF2's also tested for a magnet, and the other methods have spin only where it found one. Wavenumbers are with the slab held still, so by the reduced mass the stretch of a bond to one of its atoms is too low, by up to about half where that atom is much the lighter. Reactants and products are each at their lowest found, and apart, from runs that aren't among those timed here. Atoms count as bonded within 1.22 times the sum of their covalent radii plus 0.1 Å, and hollows of different stacking aren't told apart.", "search": "The learned potential PET-MAD began 18 scans and 40 guesses with the bonds half made, and refined the lowest, which it also tried at 24 other places. Another learned potential climbed from 32 copies of the lowest tops. DFT tried 2 of the lowest paths, and a lower one may exist. Moves between sites and conformers are taken to be faster than the step. One calculator jumped between all these structures, which is the likely cause of any warning on its trajectory's energy.", "known_errors": ["Against 15 barriers of small molecules on Ru, Rh, Ir and NiAl, derived from measurements (three are those of functionals that match molecular beams, one of them RPBE), the mean absolute error was 0.41 eV (46% of the mean size) in rev-vdW-DF2, 0.50 (55%) in r²SCAN+rVV10, 0.35 (39%) in optB88-vdW and 0.16 (18%) in RPBE. On average rev-vdW-DF2 put the 7 from the gas 0.56 eV (77%) too low, the 5 splittings on the surface 0.29 eV (31%) too low and the 3 recombinations 0.28 eV (22%) too high. In rev-vdW-DF2, 29 differences between them of over 0.2 eV (0.87 on average) were 58% off, and 86% had the right sign. So rev-vdW-DF2 missed our pass mark (0.2 eV and 25%, with differences under 50% off and 85% right in sign). RPBE met it. Trends between faces are barely tested. No measured case had a halogen, a precursor or a large ligand, or was on Mo or a silicide.", "In all 26 whole reactions that were checked against tabulated enthalpies (of metal halides, carbonyls and RuO₄), all four methods put the way from the gaseous precursor to the film too far uphill, by a mean 1.6 to 1.9 eV a molecule (47% to 57% of the mean size). Their spread doesn't show this error, and how it's shared among the steps is unknown.", "A random 162 steps were searched again on PET-MAD alone, about three times as hard and from another seed. In rev-vdW-DF2 its top was over 0.1 eV lower (about 14% of a typical barrier) in 24, and that much higher in 11. Only 10 of the lower ones were converged saddles that lead to the products, and those were at most 0.5 eV lower.", "As a test of the program alone, VASP made r²SCAN+rVV10 single points on the same structures for 1099 steps of smaller fragments without spin. Its barriers differed from our DFT code's by a mean 0.004 eV (0.6% of their mean size), and by at most 0.03."], "outcome": "The top is a saddle that was converged on DFT's forces, with a negative curvature along its mode. DFT relaxations from its two sides gave the structures before and after it. Those could stop at 0.05 eV/Å, so either may be a shelf and no true minimum.", "top_above_the_reactants_eV": {"rev-vdW-DF2": 0.62, "r²SCAN+rVV10": 0.62, "optB88-vdW": 0.58, "RPBE": 0.27, "range": "0.35 eV, 67% of their mean size (0.04 eV without RPBE)"}, "reaction_energy_eV": {"rev-vdW-DF2": -1.56, "r²SCAN+rVV10": -1.56, "optB88-vdW": -1.49, "RPBE": -1.44, "range": "0.12 eV, 8% of their mean size (0.07 eV without RPBE)", "signs": "agree"}, "rates": {"about": "By transition-state theory, at kT/h over the highest in free energy of the top and the two sides, with no tunnelling, diffusion or count of equivalent paths. Where two fragments meet, a constant is per site, and is to be multiplied by both coverages. The adsorbate's atoms vibrate harmonically on a rigid slab, with imaginary modes and those under 50 cm⁻¹ raised to that, which understates the entropy of what is loosely bound.", "°C": [200, 300, 400], "forward": {"rev-vdW-DF2_zero_point_change_to_the_top_eV": -0.17, "rev-vdW-DF2_prefactor_over_the_top_at_300_°C_per_s": "8.9e+12", "log10_rate_constant_per_s": {"rev-vdW-DF2": [8.2, 9.0, 9.7], "r²SCAN+rVV10": [8.1, 9.0, 9.6], "optB88-vdW": [8.5, 9.3, 9.9], "RPBE": [11.8, 12.0, 12.2], "range": [3.7, 3.0, 2.6], "range_without_RPBE": [0.4, 0.3, 0.3]}}, "backward": {"rev-vdW-DF2_zero_point_change_to_the_top_eV": -0.12, "rev-vdW-DF2_prefactor_over_the_top_at_300_°C_per_s": "6.9e+13", "log10_rate_constant_per_s": {"rev-vdW-DF2": [-8.2, -4.3, -1.5], "r²SCAN+rVV10": [-8.3, -4.3, -1.5], "optB88-vdW": [-7.1, -3.3, -0.7], "RPBE": [-3.2, -0.1, 2.0], "range": [5.1, 4.2, 3.5], "range_without_RPBE": [1.2, 1.0, 0.8]}}}, "in_rev-vdW-DF2": {"apart": {"TaH(NH2)Cp2*": "Ta to 2 N and 4 Ta; C to 1 Ta (×3); C to 2 Ta; H to 2 Ta; N to 2 Ta", "TaHCp2(NH)*": "Ta to 2 N and 4 Ta; C to 2 Ta (×2); C to 1 Ta (×2); C to 1 N and 2 Ta; H to 2 Ta; N to 2 Ta", "H*": "H to 2 Ta"}, "along_the_path": {"before": {"eV_against_the_top_on_the_structures_mesh": -0.43, "parting_N23–H24_Å": 1.03, "bonded": "Ta to 1 N and 2 Ta; C to 2 Ta; C to 1 Ta (×2); C to 3 Ta; H to 1 Ta (×2); N to 1 Ta"}, "top": {"eV_against_the_top_on_the_structures_mesh": 0.0, "parting_N23–H24_Å": 1.35, "bonded": "Ta to 1 N and 2 Ta; C to 2 Ta; C to 1 Ta (×2); C to 3 Ta; H to 1 Ta (×3); N to 1 Ta"}, "after": {"eV_against_the_top_on_the_structures_mesh": -1.4, "parting_N23–H24_Å": 2.56, "bonded": "Ta to 1 N and 2 Ta; C to 2 Ta (×2); C to 1 Ta (×2); H to 1 Ta; H to 2 Ta (×2); N to 1 Ta"}}, "at_the_top": {"bonds_to_the_slab_Å": {"Ta1–N(s)": [2.01], "Ta1–Ta(s)": [3.1, 3.1], "C2–Ta(s)": [2.38, 2.53], "C4–Ta(s)": [2.18], "C8–Ta(s)": [2.25], "C10–Ta(s)": [2.47, 2.61, 2.79], "H11–Ta(s)": [2.21], "H22–Ta(s)": [1.93], "N23–Ta(s)": [2.17], "H24–Ta(s)": [1.96]}, "own_bonds_Å": {"C2–C4": 1.55, "Ta1–C6": 2.32, "C4–C6": 1.55, "C6–C8": 1.51, "C2–C10": 1.51, "C8–C10": 1.45, "Ta1–C12": 2.45, "Ta1–C14": 2.46, "C12–C14": 1.43, "Ta1–C16": 2.44, "C14–C16": 1.42, "Ta1–C18": 2.42, "C16–C18": 1.43, "Ta1–C20": 2.44, "C12–C20": 1.42, "C18–C20": 1.42, "Ta1–H22": 2.06, "Ta1–N23": 2.03, "N23–H24": 1.35}, "bader_charge_e": -1.45, "bader_charges_e": {"Ta1": 2.0, "C2": -0.41, "C4": -0.36, "C6": -0.27, "C8": -0.25, "C10": -0.35, "C12": -0.16, "C14": -0.16, "C16": -0.13, "C18": -0.16, "C20": -0.13, "N23": -1.23}, "work_function_eV": {"clean": 4.27, "with_it": 3.68}, "d_band_centre_of_the_bonded_atoms_when_clean_eV": 0.91, "largest_move_of_a_slab_atom_Å": 0.16, "wavenumbers_cm-1": "1297i 58 59 67 119 130 159 189 240 242 279 290 296 313 320 354 407 435 523 558 581 591 593 616 643 668 680 738 764 780 794 797 813 821 828 833 839 862 881 884 900 927 957 998 1011 1012 1048 1052 1057 1065 1076 1113 1139 1170 1187 1232 1253 1293 1354 1361 1417 1429 1443 1567 2626 2812 2940 2999 3038 3112 3123 3137 3151 3158 3435", "structure_Å": "Ta1 0.00 0.00 1.71; C2 3.94 2.41 1.06; H3 4.66 3.01 1.62; C4 2.45 2.47 1.51; H5 2.26 3.28 2.22; C6 2.03 1.07 2.04; H7 2.19 1.05 3.14; C8 3.07 0.18 1.40; H9 3.23 -0.84 1.77; C10 4.23 0.93 0.96; H11 5.23 0.58 1.36; C12 -2.14 0.07 2.91; H13 -3.06 -0.24 2.42; C14 -1.60 1.39 2.95; H15 -2.03 2.28 2.48; C16 -0.40 1.36 3.70; H17 0.25 2.20 3.90; C18 -0.19 0.01 4.12; H19 0.66 -0.34 4.71; C20 -1.27 -0.78 3.65; H21 -1.41 -1.84 3.81; H22 -1.32 0.97 0.47; N23 0.50 -1.97 1.64; H24 1.59 -2.40 0.98; H25 0.30 -2.72 2.31; Ta(s) -0.56 0.65 -1.27; Ta(s) 0.36 -2.13 -0.52; N(s) 0.91 -0.17 -0.08; Ta(s) 5.11 2.48 -1.18; Ta(s) 2.41 3.44 -0.44; Ta(s) 2.78 0.04 -0.83; Ta(s) 6.02 -0.23 -0.54"}}, "notes": ["Whatever has over nine atoms other than H is in a wider cell than the rest. Each energy is taken against its own cell's clean slab."], "doubts": ["Some of these results are doubtful; see the notes after them."], "notes_on_the_results": {"doubts": ["TaH(NH2)Cp2* has a ring that lies on the slab, and holds its Ta by only one carbon, so it's well on the way to splitting."]}, "run_times": ["a search for a fragment's poses with the learned potential PET-MAD (193 atoms): 4,004 s on 16 vCPUs (Intel Xeon).", "a search for a step's saddles with the learned potential PET-MAD (193 atoms): 1,315 s on 16 vCPUs (Intel Xeon).", "rev-vdW-DF2 search for a saddle and its ends in our DFT code, with the learned potential PET-MAD choosing the steps (193 atoms): 6,919 s on 16 vCPUs (Intel Xeon).", "rev-vdW-DF2 relaxation of a slab in our DFT code (168 atoms): 202 s on 16 vCPUs (Intel Xeon).", "a run of our DFT code that needed more memory, 2 runs (168 to 193 atoms): 312 to 486 s each on 16 vCPUs (AMD EPYC).", "rev-vdW-DF2 single point on a slab in our DFT code, with a search for lower electronic states, 2 runs (168 to 193 atoms): 797 to 890 s each on 32 vCPUs (AMD EPYC, Intel Xeon).", "r²SCAN+rVV10 single point on a slab in our DFT code, with a search for lower electronic states, 2 runs (168 to 193 atoms): 425 to 1,000 s each on 16 vCPUs (AMD EPYC, Intel Xeon).", "optB88-vdW single point on a slab in our DFT code, with a search for lower electronic states, 2 runs (168 to 193 atoms): 286 to 496 s each on 16 vCPUs (AMD EPYC, Intel Xeon).", "RPBE single point on a slab in our DFT code, with a search for lower electronic states, 2 runs (168 to 193 atoms): 346 to 431 s each on 16 vCPUs (AMD EPYC, Intel Xeon).", "rev-vdW-DF2 single point on a slab in our DFT code, with a search for lower electronic states (168 atoms): 192 s on 16 vCPUs (AMD EPYC).", "searches for saddles and their ends with a learned potential, and not DFT (193 atoms): 42 s on one shared H100.", "rev-vdW-DF2 force constants of an adsorbate by finite differences in our DFT code, 5 runs (193 atoms): 2,842 to 5,586 s each on 16 vCPUs (AMD EPYC, Intel Xeon)."]}